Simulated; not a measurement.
{"pair": "Zn–Zn", "atomic_numbers": [30, 30], "series": ["Short-range repulsion between Zn and another atom", "Short-range repulsion between two atoms of one element"], "about": "The energy of two neutral atoms as they're pushed together, over that of the separate atoms in the same method. It sets how an ion scatters and slows in plasma etching, sputtering and implantation. Each value is that of the lowest electronic state found with the nuclei at rest. A real collision can be too fast to stay in that state, and can eject electrons, and in a solid the neighbours change the last few eV.", "method": "All-electron calculations in PySCF, spin-unrestricted, with scalar relativity (spin-free X2C), Gaussian nuclei, density fitting and no spin–orbit coupling. The basis is Dyall's uncontracted all-electron triple-zeta one, to which we added even-tempered diffuse functions, and d and f functions in its gaps. It has no counterpoise correction. Of the functionals, r²SCAN is the main one, and only ωB97M-V has a term for dispersion.", "search": "At each distance r²SCAN searched the spins and the numbers of filled σ, π, δ and φ orbitals, in the like double-zeta basis, with real orbitals and the symmetry C2v. It moved one electron at a time, tried the neighbouring distances' configurations and orbitals, and tried opposite spins on the two atoms. The other methods ranked up to twelve of its configurations within 2 eV of its lowest, in that basis. Its own lowest few and each of theirs were then run in the triple-zeta basis, where each method gives its lowest. They all start from r²SCAN's orbitals, so they can miss a state that it puts higher or lacks, as where Hartree–Fock would part the two spins further, or slide into another of the same symmetry. No solution's stability was tested, so one may be a saddle point, and too high. For each free atom, up to eight within 2 eV were run in every method. A d-block atom was also run from every high-spin filling of its s and d orbitals, and of their hybrids. Under about 100 eV, Hartree–Fock then made a like search of its own for the pair, and gives the lower of its two results. MP2 and CCSD(T) weren't run on that search's states.", "correlated_methods": "CCSD(T) is unrestricted MP2 in the triple-zeta basis, plus the difference between CCSD(T) and MP2 in the double-zeta one, without its highest empty orbitals. For the pair it's the lowest over the configurations that are lowest in r²SCAN, ωB97M-V or MP2. A run with an amplitude over 0.6 has broken down, and isn't counted, for the pair or for an atom. CCSD(T) also needs the same Hartree–Fock determinant in both bases. So under 100 eV it isn't given where a jump in the difference between their MP2 correlation energies suggests otherwise, as at about 0.2% of points. MP2 and CCSD(T) correlate the outer 24 of the 60 electrons, and are given only at distances where a gap still lies between those and the rest. In MP2 tests of four heavy pairs that freeze shallow shells, that raised the repulsion by up to 4% at 20 to 110 eV, and by up to 16% at a few eV.", "formulas": "ZBL, Kr–C and Molière aren't calculations of this pair. They're the general screened Coulomb formulas that simulators of sputtering and implantation use, with the last two on Firsov's screening length, as in SDTrimSP's manual (Mutzke et al., report IPP 2019-02).", "numerical_checks": "A sample of 89 pairs was searched again, about twice as widely. Atoms with open d shells are the hardest to search, and there is one such atom in 39 of those pairs, and two in 14. Of the sample's 1845 distances, the second search was over 0.05 eV lower at 5 (at worst by 0.08 eV, for Mg–La at 2.2 Å, or 4% of its energy of 2.11 eV), and the first at 4 (at worst by 0.12 eV, for Br–Zr at 2 Å, or 7.1% of its energy of -1.67 eV). At 24 test geometries of 12 pairs, a much finer grid, exact integrals on the same density, and dropping fewer nearly dependent functions each moved r²SCAN's repulsion by at most 0.004 eV, and at most 0.7%.", "lab_check": "This sort of pair hasn't been checked against measurements, which we have only for pairs of noble gases. Pairs of noble gases missed our check against 26 curves of 14 pairs, which were fitted to the scattering of fast beams between 1954 and 1974, and mostly come from one review (Leonas, Sov. Phys. Usp. 15, 266 (1973)). At the middles of those curves, from 0.4 to 78 eV, r²SCAN's closest approach is off by a mean 5.4% (the mark was 5%, the signed mean is +3.7% and the worst 13%), CCSD(T)'s by 5.4% and the ZBL formula's by 9.7%. In its changes between pairs, of a mean 0.61 Å, r²SCAN is off by 21% (the mark was a third), with the right sign in 219 of the 222 over 0.1 Å.", "doubts": ["Some of these results are doubtful; see the notes after them."], "free_atoms_in_r²SCAN": {"Zn": {"spin": 0, "highest_filled_level_eV": -6.22}}, "energies_eV": [{"distance_Å": 0.25, "r²SCAN": 9305.8, "LDA": 9287.3, "PBE0": 9301.4, "ωB97M-V": 9306.3, "Hartree–Fock": 9307.9, "ZBL": 9523.4, "Kr–C": 9469.7, "Molière": 9449.1}, {"distance_Å": 0.3, "r²SCAN": 6078.7, "LDA": 6064.1, "PBE0": 6074.9, "ωB97M-V": 6079.2, "Hartree–Fock": 6077.8, "ZBL": 6184.6, "Kr–C": 6201.2, "Molière": 6398.7}, {"distance_Å": 0.35, "r²SCAN": 4108.5, "LDA": 4097.8, "PBE0": 4105.6, "ωB97M-V": 4109.3, "Hartree–Fock": 4106.7, "ZBL": 4191.5, "Kr–C": 4228.1, "Molière": 4535.1}, {"distance_Å": 0.4, "r²SCAN": 2764.1, "LDA": 2756.7, "PBE0": 2762.1, "ωB97M-V": 2765.2, "Hartree–Fock": 2759.9, "ZBL": 2937.1, "Kr–C": 2972.9, "Molière": 3319.6}, {"distance_Å": 0.45, "r²SCAN": 1921.1, "LDA": 1915.6, "PBE0": 1919.7, "ωB97M-V": 1922.0, "Hartree–Fock": 1916.4, "ZBL": 2114.1, "Kr–C": 2142.4, "Molière": 2487.1}, {"distance_Å": 0.5, "r²SCAN": 1381.6, "LDA": 1377.8, "PBE0": 1381.0, "ωB97M-V": 1383.1, "Hartree–Fock": 1377.7, "ZBL": 1555.6, "Kr–C": 1575.8, "Molière": 1895.8}, {"distance_Å": 0.6, "r²SCAN": 773.1, "LDA": 770.2, "PBE0": 773.5, "ωB97M-V": 775.1, "Hartree–Fock": 773.8, "ZBL": 886.9, "Kr–C": 895.7, "Molière": 1142.4}, {"distance_Å": 0.7, "r²SCAN": 454.7, "LDA": 451.9, "PBE0": 455.2, "ωB97M-V": 456.4, "Hartree–Fock": 456.3, "MP2": 457.0, "CCSD(T)": 456.6, "ZBL": 532.7, "Kr–C": 536.1, "Molière": 711.7}, {"distance_Å": 0.8, "r²SCAN": 271.1, "LDA": 269.7, "PBE0": 271.8, "ωB97M-V": 272.6, "Hartree–Fock": 271.7, "MP2": 273.0, "CCSD(T)": 272.7, "ZBL": 332.6, "Kr–C": 333.5, "Molière": 453.5}, {"distance_Å": 0.9, "r²SCAN": 166.0, "LDA": 164.9, "PBE0": 167.3, "ωB97M-V": 167.9, "Hartree–Fock": 168.0, "MP2": 168.0, "CCSD(T)": 168.1, "ZBL": 214.0, "Kr–C": 213.7, "Molière": 293.8}, {"distance_Å": 1.0, "r²SCAN": 101.5, "LDA": 100.6, "PBE0": 102.6, "ωB97M-V": 103.2, "Hartree–Fock": 103.5, "MP2": 102.3, "CCSD(T)": 102.7, "ZBL": 141.1, "Kr–C": 140.1, "Molière": 192.8}, {"distance_Å": 1.1, "r²SCAN": 62.49, "LDA": 61.75, "PBE0": 63.3, "ωB97M-V": 63.83, "Hartree–Fock": 63.64, "MP2": 62.76, "CCSD(T)": 63.08, "ZBL": 95.0, "Kr–C": 93.45, "Molière": 127.8}, {"distance_Å": 1.2, "r²SCAN": 39.23, "LDA": 38.71, "PBE0": 39.99, "ωB97M-V": 40.46, "Hartree–Fock": 40.27, "MP2": 39.51, "CCSD(T)": 39.83, "ZBL": 65.14, "Kr–C": 63.17, "Molière": 85.4}, {"distance_Å": 1.3, "r²SCAN": 25.24, "LDA": 24.77, "PBE0": 25.96, "ωB97M-V": 26.38, "Hartree–Fock": 26.3, "MP2": 25.56, "CCSD(T)": 25.9, "ZBL": 45.41, "Kr–C": 43.16, "Molière": 57.48}, {"distance_Å": 1.4, "r²SCAN": 16.61, "LDA": 15.93, "PBE0": 17.25, "ωB97M-V": 17.51, "Hartree–Fock": 17.68, "MP2": 16.9, "CCSD(T)": 17.12, "ZBL": 32.14, "Kr–C": 29.74, "Molière": 38.92}, {"distance_Å": 1.5, "r²SCAN": 10.94, "LDA": 10.31, "PBE0": 11.51, "ωB97M-V": 11.74, "Hartree–Fock": 12.21, "MP2": 11.21, "CCSD(T)": 11.45, "ZBL": 23.07, "Kr–C": 20.63, "Molière": 26.49}, {"distance_Å": 1.6, "r²SCAN": 7.239, "LDA": 6.666, "PBE0": 7.76, "ωB97M-V": 7.97, "Hartree–Fock": 8.67, "MP2": 7.507, "CCSD(T)": 7.747, "ZBL": 16.77, "Kr–C": 14.4, "Molière": 18.11}, {"distance_Å": 1.8, "r²SCAN": 3.181, "LDA": 2.717, "PBE0": 3.594, "ωB97M-V": 3.776, "Hartree–Fock": 4.71, "MP2": 3.426, "CCSD(T)": 3.644, "ZBL": 9.173, "Kr–C": 7.105, "Molière": 8.558}, {"distance_Å": 2.0, "r²SCAN": 1.364, "LDA": 0.991, "PBE0": 1.675, "ωB97M-V": 1.837, "Hartree–Fock": 2.591, "MP2": 1.582, "CCSD(T)": 1.761, "ZBL": 5.218, "Kr–C": 3.556, "Molière": 4.095}, {"distance_Å": 2.2, "r²SCAN": 0.538, "LDA": 0.239, "PBE0": 0.763, "ωB97M-V": 0.906, "Hartree–Fock": 1.507, "MP2": 0.728, "CCSD(T)": 0.869, "ZBL": 3.063, "Kr–C": 1.799, "Molière": 1.979}, {"distance_Å": 2.4, "r²SCAN": 0.167, "LDA": -0.077, "PBE0": 0.323, "ωB97M-V": 0.445, "Hartree–Fock": 0.933, "MP2": 0.325, "CCSD(T)": 0.435, "ZBL": 1.844, "Kr–C": 0.918, "Molière": 0.965}, {"distance_Å": 2.6, "r²SCAN": 0.008, "LDA": -0.194, "PBE0": 0.111, "ωB97M-V": 0.21, "Hartree–Fock": 0.615, "MP2": 0.131, "CCSD(T)": 0.219, "ZBL": 1.132, "Kr–C": 0.472, "Molière": 0.473}, {"distance_Å": 2.8, "r²SCAN": -0.05, "LDA": -0.22, "PBE0": 0.013, "ωB97M-V": 0.088, "Hartree–Fock": 0.402, "MP2": 0.036, "CCSD(T)": 0.107, "ZBL": 0.706, "Kr–C": 0.244, "Molière": 0.234}], "closest_approach": {"about": "The turning point of a head-on collision with that energy in the centre-of-mass frame, by interpolating each method's energies.", "values": [{"energy_eV": 1, "distance_Å": {"r²SCAN": 2.07, "LDA": 1.998, "PBE0": 2.133, "ωB97M-V": 2.172, "Hartree–Fock": 2.369, "MP2": 2.119, "CCSD(T)": 2.16, "ZBL": 2.652, "Kr–C": 2.374, "Molière": 2.39}, "formulas'_errors_in_%_of_r²SCAN's_distance": {"ZBL": 28.1, "Kr–C": 14.7, "Molière": 15.5}, "of_the_methods_but_Hartree–Fock": {"spread_in_%_of_r²SCAN's_distance": 8.4, "against_ZBL": "all stop the atoms closer together"}}, {"energy_eV": 3, "distance_Å": {"r²SCAN": 1.814, "LDA": 1.779, "PBE0": 1.847, "ωB97M-V": 1.863, "Hartree–Fock": 1.949, "MP2": 1.834, "CCSD(T)": 1.853, "ZBL": 2.208, "Kr–C": 2.05, "Molière": 2.085}, "formulas'_errors_in_%_of_r²SCAN's_distance": {"ZBL": 21.7, "Kr–C": 13.0, "Molière": 14.9}, "of_the_methods_but_Hartree–Fock": {"spread_in_%_of_r²SCAN's_distance": 4.7, "against_ZBL": "all stop the atoms closer together"}}, {"energy_eV": 10, "distance_Å": {"r²SCAN": 1.522, "LDA": 1.507, "PBE0": 1.535, "ωB97M-V": 1.541, "Hartree–Fock": 1.557, "MP2": 1.528, "CCSD(T)": 1.534, "ZBL": 1.771, "Kr–C": 1.703, "Molière": 1.758}, "formulas'_errors_in_%_of_r²SCAN's_distance": {"ZBL": 16.4, "Kr–C": 11.9, "Molière": 15.5}, "of_the_methods_but_Hartree–Fock": {"spread_in_%_of_r²SCAN's_distance": 2.2, "against_ZBL": "all stop the atoms closer together"}}, {"energy_eV": 30, "distance_Å": {"r²SCAN": 1.26, "LDA": 1.257, "PBE0": 1.266, "ωB97M-V": 1.269, "Hartree–Fock": 1.268, "MP2": 1.263, "CCSD(T)": 1.265, "ZBL": 1.42, "Kr–C": 1.398, "Molière": 1.468}, "formulas'_errors_in_%_of_r²SCAN's_distance": {"ZBL": 12.7, "Kr–C": 10.9, "Molière": 16.5}, "of_the_methods_but_Hartree–Fock": {"spread_in_%_of_r²SCAN's_distance": 1.0, "against_ZBL": "all stop the atoms closer together"}}, {"energy_eV": 100, "distance_Å": {"r²SCAN": 1.003, "LDA": 1.001, "PBE0": 1.005, "ωB97M-V": 1.007, "Hartree–Fock": 1.007, "MP2": 1.005, "CCSD(T)": 1.005, "ZBL": 1.087, "Kr–C": 1.083, "Molière": 1.161}, "formulas'_errors_in_%_of_r²SCAN's_distance": {"ZBL": 8.3, "Kr–C": 8.0, "Molière": 15.7}, "of_the_methods_but_Hartree–Fock": {"spread_in_%_of_r²SCAN's_distance": 0.5, "against_ZBL": "all stop the atoms closer together"}}, {"energy_eV": 300, "distance_Å": {"r²SCAN": 0.78, "LDA": 0.779, "PBE0": 0.78, "ωB97M-V": 0.781, "Hartree–Fock": 0.78, "MP2": 0.781, "CCSD(T)": 0.781, "ZBL": 0.823, "Kr–C": 0.823, "Molière": 0.895}, "formulas'_errors_in_%_of_r²SCAN's_distance": {"ZBL": 5.5, "Kr–C": 5.6, "Molière": 14.8}, "of_the_methods_but_Hartree–Fock": {"spread_in_%_of_r²SCAN's_distance": 0.3, "against_ZBL": "all stop the atoms closer together"}}, {"energy_eV": 1000, "distance_Å": {"r²SCAN": 0.554, "LDA": 0.554, "PBE0": 0.554, "ωB97M-V": 0.554, "Hartree–Fock": 0.554, "ZBL": 0.578, "Kr–C": 0.58, "Molière": 0.628}, "formulas'_errors_in_%_of_r²SCAN's_distance": {"ZBL": 4.3, "Kr–C": 4.6, "Molière": 13.3}, "of_the_methods_but_Hartree–Fock": {"spread_in_%_of_r²SCAN's_distance": 0.2, "against_ZBL": "all stop the atoms closer together"}}, {"energy_eV": 3000, "distance_Å": {"r²SCAN": 0.3894, "LDA": 0.389, "PBE0": 0.3893, "ωB97M-V": 0.3894, "Hartree–Fock": 0.3892, "ZBL": 0.3969, "Kr–C": 0.3987, "Molière": 0.4171}, "formulas'_errors_in_%_of_r²SCAN's_distance": {"ZBL": 1.9, "Kr–C": 2.4, "Molière": 7.1}, "of_the_methods_but_Hartree–Fock": {"spread_in_%_of_r²SCAN's_distance": 0.1, "against_ZBL": "all stop the atoms closer together"}}]}, "momentum_transfer_cross_section": {"about": "The classical scattering integral of 1 − cos θ over the impact area, at that energy in the centre-of-mass frame, by our own quadrature. A calculated curve counts only where it's positive, so the pair's attraction is left out. The nuclear stopping is the energy that the moving atom loses to one at rest, integrated over the impact area, and so is that area times half its loss in a head-on collision. It's for the elements' mean masses, and leaves out electronic stopping.", "values": [{"energy_eV": 100, "area_Å²": {"r²SCAN": 3.62, "LDA": 3.61, "PBE0": 3.64, "ωB97M-V": 3.65, "Hartree–Fock": 3.63, "MP2": 3.63, "CCSD(T)": 3.63, "ZBL": 4.37, "Kr–C": 4.32, "Molière": 4.89}, "formulas'_errors_in_%_of_r²SCAN's_area": {"ZBL": 20.6, "Kr–C": 19.3, "Molière": 35.1}, "nuclear_stopping": {"Zn on Zn": {"energy_in_the_laboratory_eV": 200, "eV_Å²": {"r²SCAN": 362.0, "ZBL": 437.0}}}}, {"energy_eV": 300, "area_Å²": {"r²SCAN": 2.28, "LDA": 2.28, "PBE0": 2.29, "ωB97M-V": 2.29, "Hartree–Fock": 2.28, "MP2": 2.29, "CCSD(T)": 2.29, "ZBL": 2.58, "Kr–C": 2.58, "Molière": 3.02}, "formulas'_errors_in_%_of_r²SCAN's_area": {"ZBL": 13.1, "Kr–C": 13.2, "Molière": 32.6}, "nuclear_stopping": {"Zn on Zn": {"energy_in_the_laboratory_eV": 600, "eV_Å²": {"r²SCAN": 684.0, "ZBL": 774.0}}}}, {"energy_eV": 1000, "area_Å²": {"r²SCAN": 1.22, "LDA": 1.22, "PBE0": 1.22, "ωB97M-V": 1.22, "Hartree–Fock": 1.22, "ZBL": 1.33, "Kr–C": 1.33, "Molière": 1.58}, "formulas'_errors_in_%_of_r²SCAN's_area": {"ZBL": 8.9, "Kr–C": 9.5, "Molière": 29.8}, "nuclear_stopping": {"Zn on Zn": {"energy_in_the_laboratory_eV": 2000, "eV_Å²": {"r²SCAN": 1220.0, "ZBL": 1330.0}}}}, {"energy_eV": 3000, "area_Å²": {"r²SCAN": 0.616, "LDA": 0.615, "PBE0": 0.615, "ωB97M-V": 0.616, "Hartree–Fock": 0.615, "ZBL": 0.656, "Kr–C": 0.662, "Molière": 0.754}, "formulas'_errors_in_%_of_r²SCAN's_area": {"ZBL": 6.6, "Kr–C": 7.6, "Molière": 22.5}, "nuclear_stopping": {"Zn on Zn": {"energy_in_the_laboratory_eV": 6000, "eV_Å²": {"r²SCAN": 1850.0, "ZBL": 1970.0}}}}]}, "electronic_states": {"about": "In r²SCAN. The screening is the energy as a share of the bare nuclei's repulsion. The spin is the excess of electrons with one spin over those with the other, or 2S. Where S² is well over S(S + 1), the determinant mixes several spin states, and its spin needn't be the true ground state's. Other methods' spins are given where their lowest configuration's differs. A dipole is positive if the second atom's end is. The next configuration's energy is over the lowest's, and is given only where one that was run lies within 1 eV. It has to differ in its numbers of σ, π, δ or φ electrons, or of doubly filled orbitals.", "values": [{"distance_Å": 0.25, "screening": 0.18, "electrons": "25 σ, 24 π, 11 δ", "spin": 2, "S²": 2.0, "highest_filled_level_eV": -6.59, "starts_tried": 13}, {"distance_Å": 0.3, "screening": 0.141, "electrons": "26 σ, 24 π, 10 δ", "spin": 2, "S²": 2.0, "highest_filled_level_eV": -5.99, "next_configuration_eV": 0.34, "starts_tried": 15}, {"distance_Å": 0.35, "screening": 0.111, "electrons": "27 σ, 24 π, 9 δ", "spin": 2, "S²": 2.0, "highest_filled_level_eV": -3.53, "next_configuration_eV": 0.32, "starts_tried": 17}, {"distance_Å": 0.4, "screening": 0.0853, "electrons": "27 σ, 24 π, 9 δ", "spin": 2, "S²": 2.0, "highest_filled_level_eV": -2.87, "next_configuration_eV": 0.59, "starts_tried": 18}, {"distance_Å": 0.45, "screening": 0.0667, "electrons": "27 σ, 24 π, 9 δ", "spin": 2, "S²": 2.0, "highest_filled_level_eV": -2.22, "spin_in_other_methods": {"LDA": 0, "PBE0": 0, "ωB97M-V": 0}, "next_configuration_eV": 0.12, "starts_tried": 18}, {"distance_Å": 0.5, "screening": 0.0533, "electrons": "27 σ, 25 π, 8 δ", "spin": 2, "S²": 2.01, "highest_filled_level_eV": -2.36, "spin_in_other_methods": {"ωB97M-V": 0, "Hartree–Fock": 0}, "next_configuration_eV": 0.34, "starts_tried": 18}, {"distance_Å": 0.6, "screening": 0.0358, "electrons": "26 σ, 26 π, 8 δ", "spin": 2, "S²": 2.0, "highest_filled_level_eV": -5.39, "starts_tried": 13}, {"distance_Å": 0.7, "screening": 0.0246, "electrons": "24 σ, 28 π, 8 δ", "spin": 0, "S²": 0.0, "highest_filled_level_eV": -6.46, "spin_in_other_methods": {"Hartree–Fock": 2}, "next_configuration_eV": 0.22, "starts_tried": 12}, {"distance_Å": 0.8, "screening": 0.0167, "electrons": "25 σ, 27 π, 8 δ", "spin": 2, "S²": 2.01, "highest_filled_level_eV": -6.0, "next_configuration_eV": 0.52, "starts_tried": 12}, {"distance_Å": 0.9, "screening": 0.0115, "electrons": "26 σ, 26 π, 8 δ", "spin": 2, "S²": 2.2, "highest_filled_level_eV": -5.59, "spin_in_other_methods": {"Hartree–Fock": 4, "MP2": 4}, "next_configuration_eV": 0.67, "starts_tried": 16}, {"distance_Å": 1.0, "screening": 0.00783, "electrons": "26 σ, 26 π, 8 δ", "spin": 2, "S²": 2.21, "highest_filled_level_eV": -5.15, "next_configuration_eV": 0.62, "starts_tried": 16}, {"distance_Å": 1.1, "screening": 0.0053, "electrons": "27 σ, 25 π, 8 δ", "spin": 2, "S²": 2.01, "highest_filled_level_eV": -4.69, "next_configuration_eV": 0.19, "starts_tried": 13}, {"distance_Å": 1.2, "screening": 0.00363, "electrons": "27 σ, 25 π, 8 δ", "spin": 2, "S²": 2.01, "highest_filled_level_eV": -4.38, "next_configuration_eV": 0.62, "starts_tried": 11}, {"distance_Å": 1.3, "screening": 0.00253, "electrons": "27 σ, 25 π, 8 δ", "spin": 2, "S²": 2.01, "highest_filled_level_eV": -4.14, "spin_in_other_methods": {"LDA": 0}, "next_configuration_eV": 0.32, "starts_tried": 12}, {"distance_Å": 1.4, "screening": 0.00179, "electrons": "27 σ, 25 π, 8 δ", "spin": 2, "S²": 2.01, "highest_filled_level_eV": -3.96, "spin_in_other_methods": {"LDA": 0, "PBE0": 0, "ωB97M-V": 0, "MP2": 0, "CCSD(T)": 0}, "next_configuration_eV": 0.03, "starts_tried": 11}, {"distance_Å": 1.5, "screening": 0.00127, "electrons": "28 σ, 24 π, 8 δ", "spin": 0, "S²": 0.0, "highest_filled_level_eV": -4.28, "spin_in_other_methods": {"Hartree–Fock": 2}, "next_configuration_eV": 0.23, "starts_tried": 11}, {"distance_Å": 1.6, "screening": 0.000894, "electrons": "28 σ, 24 π, 8 δ", "spin": 0, "S²": 0.0, "highest_filled_level_eV": -4.35, "spin_in_other_methods": {"Hartree–Fock": 2}, "next_configuration_eV": 0.47, "starts_tried": 8}, {"distance_Å": 1.8, "screening": 0.000442, "electrons": "28 σ, 24 π, 8 δ", "spin": 0, "S²": 0.0, "highest_filled_level_eV": -4.49, "next_configuration_eV": 0.89, "starts_tried": 8}, {"distance_Å": 2.0, "screening": 0.000211, "electrons": "28 σ, 24 π, 8 δ", "spin": 0, "S²": 0.0, "highest_filled_level_eV": -4.64, "starts_tried": 8}, {"distance_Å": 2.2, "screening": 9.14e-05, "electrons": "28 σ, 24 π, 8 δ", "spin": 0, "S²": 0.0, "highest_filled_level_eV": -4.79, "starts_tried": 8}, {"distance_Å": 2.4, "screening": 3.09e-05, "electrons": "28 σ, 24 π, 8 δ", "spin": 0, "S²": 0.0, "highest_filled_level_eV": -4.95, "starts_tried": 8}, {"distance_Å": 2.6, "screening": 1.67e-06, "electrons": "28 σ, 24 π, 8 δ", "spin": 0, "S²": 0.0, "highest_filled_level_eV": -5.11, "starts_tried": 8}, {"distance_Å": 2.8, "screening": -1.09e-05, "electrons": "28 σ, 24 π, 8 δ", "spin": 0, "S²": 0.0, "highest_filled_level_eV": -5.27, "starts_tried": 7}]}, "convergence_with_the_basis": [{"distance_Å": 0.4, "r²SCAN_eV": {"double_zeta": 2824.7, "triple_zeta": 2764.1, "quadruple_zeta": 2759.6}, "triple_over_quadruple_in_%": 0.2}, {"distance_Å": 0.8, "r²SCAN_eV": {"double_zeta": 274.5, "triple_zeta": 271.1, "quadruple_zeta": 270.9}, "triple_over_quadruple_in_%": 0.1}, {"distance_Å": 1.3, "r²SCAN_eV": {"double_zeta": 25.43, "triple_zeta": 25.24, "quadruple_zeta": 25.22}, "triple_over_quadruple_in_%": 0.1}, {"distance_Å": 1.8, "r²SCAN_eV": {"double_zeta": 3.236, "triple_zeta": 3.181, "quadruple_zeta": 3.172}, "triple_over_quadruple_in_%": 0.3}], "against_VASP": {"about": "How close VASP's PAW files can come. These are other runs than those above: r²SCAN without spin and with Fermi smearing of 0.3 eV, for the pair and its atoms, so that both codes treat spin and occupations alike. The values are free energies. VASP had its PBE-made files, a cubic box of 11 Å and the stated cutoff. Its error is against PySCF with all electrons, and includes those of its frozen cores, its overlapping spheres, its cutoff and its box, and that of PySCF's basis. The box's reached 3.5% in tests with Cs, at 3 eV. VASP's error is given as a percentage only where the all-electron repulsion is over 3 eV. A null is a run that didn't converge or finish, as VASP's may not where its spheres overlap far.", "values": [{"distance_Å": 0.9, "all_electrons_eV": 166.2, "VASP_eV": {"Zn at 400 eV": 171.2, "Zn_sv_GW at 900 eV": 195.2}, "error_in_%": {"Zn at 400 eV": 3.0, "Zn_sv_GW at 900 eV": 17.4}}, {"distance_Å": 1.0, "all_electrons_eV": 101.6, "VASP_eV": {"Zn at 400 eV": 103.0, "Zn_sv_GW at 900 eV": 104.7}, "error_in_%": {"Zn at 400 eV": 1.3, "Zn_sv_GW at 900 eV": 3.0}}, {"distance_Å": 1.1, "all_electrons_eV": 62.36, "VASP_eV": {"Zn at 400 eV": 62.91, "Zn_sv_GW at 900 eV": 60.3}, "error_in_%": {"Zn at 400 eV": 0.9, "Zn_sv_GW at 900 eV": -3.3}}, {"distance_Å": 1.2, "all_electrons_eV": 39.13, "VASP_eV": {"Zn at 400 eV": 39.3, "Zn_sv_GW at 900 eV": 37.54}, "error_in_%": {"Zn at 400 eV": 0.4, "Zn_sv_GW at 900 eV": -4.0}}, {"distance_Å": 1.3, "all_electrons_eV": 25.07, "VASP_eV": {"Zn at 400 eV": 25.17, "Zn_sv_GW at 900 eV": 24.47}, "error_in_%": {"Zn at 400 eV": 0.4, "Zn_sv_GW at 900 eV": -2.4}}, {"distance_Å": 1.4, "all_electrons_eV": 16.31, "VASP_eV": {"Zn at 400 eV": 16.44, "Zn_sv_GW at 900 eV": 16.21}, "error_in_%": {"Zn at 400 eV": 0.8, "Zn_sv_GW at 900 eV": -0.6}}, {"distance_Å": 1.5, "all_electrons_eV": 10.72, "VASP_eV": {"Zn at 400 eV": 10.89, "Zn_sv_GW at 900 eV": 10.77}, "error_in_%": {"Zn at 400 eV": 1.6, "Zn_sv_GW at 900 eV": 0.5}}, {"distance_Å": 1.6, "all_electrons_eV": 7.085, "VASP_eV": {"Zn at 400 eV": 7.259, "Zn_sv_GW at 900 eV": 7.146}, "error_in_%": {"Zn at 400 eV": 2.5, "Zn_sv_GW at 900 eV": 0.9}}, {"distance_Å": 1.8, "all_electrons_eV": 3.104, "VASP_eV": {"Zn at 400 eV": 3.202, "Zn_sv_GW at 900 eV": 3.119}, "error_in_%": {"Zn at 400 eV": 3.2, "Zn_sv_GW at 900 eV": 0.5}}, {"distance_Å": 2.0, "all_electrons_eV": 1.324, "VASP_eV": {"Zn at 400 eV": 1.358, "Zn_sv_GW at 900 eV": 1.328}}, {"distance_Å": 2.2, "all_electrons_eV": 0.516, "VASP_eV": {"Zn at 400 eV": 0.522, "Zn_sv_GW at 900 eV": 0.517}}]}, "notes_on_the_results": {"doubts": ["At 0.9 Å a coupled-cluster amplitude is over 0.25, so one determinant describes the pair poorly, and MP2 and CCSD(T) are less sure there."]}, "run_times": ["a free atom's levels in PySCF, in r²SCAN and then Hartree–Fock, to choose its frozen core (1 atoms): 3 s on 16 vCPUs (AMD EPYC).", "all-electron runs of a free atom in PySCF: a search of its configurations in r²SCAN, and then LDA, PBE0, ωB97M-V, Hartree–Fock, MP2 and CCSD(T) (1 atoms): 11 s on 16 vCPUs (AMD EPYC).", "all-electron runs of the pair at each distance in PySCF: a search of its configurations in r²SCAN, and then LDA, PBE0, ωB97M-V, Hartree–Fock, MP2 and CCSD(T) (2 atoms): 3,166 s on 32 vCPUs (AMD EPYC).", "a search of the pair's configurations, in all-electron Hartree–Fock in PySCF (2 atoms): 646 s on 16 vCPUs (Intel Xeon).", "a wider search of the pair's configurations, in all-electron r²SCAN in PySCF (2 atoms): 192 s on 32 vCPUs (Intel Xeon).", "all-electron r²SCAN single points without spin in PySCF, of the pair and its atoms (2 atoms): 63 s on 16 vCPUs (AMD EPYC)."]}